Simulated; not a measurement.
{"formula": "Ba2Zr6O13", "space_group": "C2/m", "property": "surface energy and work function", "of": {"face": "(1 0 0)", "termination": "half a plane of O, with Ba at 0.76 Å beneath it as cut"}, "method": {"name": "r²SCAN on a slab", "program": "dft", "known_error": "In our r²SCAN tests, work functions were 0.2 eV too low on average and up to 0.7 (37 faces of 16 crystals), and five elements' mean surface energies within 21% of measurement; compounds' are untested."}, "notes": ["The surface stress is rough: in our test on one face of a metal, it went from 0.8 to 1.9 N/m with the mesh and the thickness.", "The cut leaves half of one plane on each side, and a face that ends in a whole plane can have very different values.", "The cut breaks 19.6 Ba–O (2.82 to 3.13 Å) and 2.4 Zr–O (2.05 Å) bonds per nm², for the two new faces together.", "The slab is bare and stoichiometric. A learned potential (PET-OMat) chose its cut and starting positions, from which r²SCAN relaxed it, with its middle held. A reconstruction may have been missed, and no other thickness was tried."], "values": {"surface_energy_J_per_m2": 0.75, "work_function_eV": 2.73, "tensile_surface_stress_averaged_over_directions_N_per_m": 1.4, "outer_atoms_move_out_from_slab_middle_A": {"O": -0.14}}, "structure": {"cell": {"a": 15.764, "b": 4.173, "c": 9.804, "beta": 96.97}, "sites": [["Ba", "4i", 0.4516, 0, 0.2163], ["Zr", "4i", 0.1207, 0, 0.1038], ["Zr", "4i", 0.1647, 0, 0.447], ["Zr", "4i", 0.2468, 0, 0.777], ["O", "2a", 0, 0, 0], ["O", "4i", 0.066, 0, 0.3022], ["O", "4i", 0.1286, 0, 0.6307], ["O", "4i", 0.169, 0, 0.9194], ["O", "4i", 0.2394, 0, 0.2571], ["O", "4i", 0.2999, 0, 0.5672], ["O", "4i", 0.3804, 0, 0.8783]], "relaxed_in": "r²SCAN", "starting_structure": "a guess, made by putting other elements into another crystal's structure, and relaxing or resizing it with learned potentials", "slab": {"atoms": 84, "thickness_A": 15.6, "surface_cell": {"a": 4.17, "b": 19.61, "gamma": 90.0}}}, "ground_state": {"method": "r²SCAN", "program": "dft", "energy_above_hull_meV_per_atom": 128, "magnetic_order": "none"}, "notes_on_the_results": {"notes": ["The remaining notes are on the crystal's structure and ground state.", "The ground state's Fermi level lies about 1.2 eV above a gap of about 3.5 eV, with 2 electrons between them for every 21 atoms."]}, "run_times": {"this_property": ["The learned potential PET-OMat, first guess at the structure, which DFT may not use (21 atoms): 13 s on 4 vCPUs (AMD EPYC).", "The learned potential PET-OMat, screening and relaxations of candidate slabs, 4 runs: from 62 s (at most 112 atoms, 1 face) to 6.3 min (at most 112 atoms, 15 faces) on 16 vCPUs (AMD EPYC), summing to 12 min.", "r²SCAN relaxation in a fixed cell, 3 runs (cell with vacuum): from 80 s (42 atoms, 45 k-points, 12 steps) to 8.4 min (105 atoms, 12 k-points, 21 steps) on 16 vCPUs, summing to 12 min.", "r²SCAN single point, 6 runs: from 59 s (21 atoms, 637 k-points) to 5.6 min (21 atoms, 768 k-points) on 16 vCPUs (Intel Xeon), summing to 15 min.", "Together these used 11 vCPU-hours.", "These runs were for 3 cuts of its faces together."]}}